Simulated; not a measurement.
{"material": "Pm-3m HfRu(111) on Fm-3m HfB₁₂(111)", "family": "joints between two conductors", "design": {"substrate": "HfB12", "film": "HfRu", "fit": 1}, "method": "One abrupt interface between two stoichiometric slabs in vacuum, at 0 K, with the film strained to the substrate. Indices are on the axes of each space group's standard setting. Each crystal was relaxed beforehand in r²SCAN+rVV10 in VASP. The learned potential PET-MAD ranked its faces and endings, and with D3 chose the arrangement, and but for magnetic metals and some other magnets set the film's thinning and inner displacements and each slab's far face, which DFT holds as they are. r²SCAN+rVV10 in our DFT code (PAW, 480 eV, dipole correction) relaxed up to 6 Å on each side of the interface, and the same atoms of each slab alone, for up to three pairs of endings. The values are those of the pair with the highest work of separation less the cost of its two cuts, which is the potential's less what the bare slabs gain in DFT. That pair's bare substrate is then looked up in a table, made once beforehand, of the slabs that this library's calculations relaxed for the same cut of that face. The lowest in the same cell and on the same k-mesh is taken, unless one on another mesh, or in a smaller cell that tiles this one, is clearly lower. Any with more paired anions is passed over. The table's slab is run as it stands, in this cell and on this k-mesh, and here it's 0.25 J/m² lower than the search's own. So the work of separation, the substrate's bare levels and the contact potential are that slab's. The bare film is the search's own, and may not be its lowest.", "check_against_measurements": {"summary": "The works were compared with published values for 30 pairs. The 6 pairs of solid elements, whose values rest on estimated surface energies, were 0.27 J/m² off (root mean square), but the 24 of a metal on a carbide, nitride or boride, mostly measured as liquid drops and then raised by 28% (the median by which the solid metals' calculated surface energies exceed their liquids' measured surface tensions), were 1.3 J/m² too high on average, and their differences hardly beat predicting none (1.15 against 1.26 J/m²). The work functions of 41 faces, nearly all of elements, were 0.31 eV off, and 0.11 eV too low on average. Works between other compounds, and the distance, are unchecked. About a fifth of the library was added after this comparison: most of its magnets, ordered alloys and semimetals, every crystal of over 24 atoms, and those with Pr, Nd or a noble gas.", "properties": {"work of separation": {"bar": "missed, with an error in a change of 1.18 J/m², against a bar of 0.45 and 1.44 for predicting no change", "least_change_taken_as_resolved": "1.45 J/m²"}, "contact potential": {"bar": "missed, with an error in a change of 0.41 eV, against a bar of 0.30 and 0.82 for predicting no change", "least_change_taken_as_resolved": "0.45 eV"}}}, "warnings": ["Nothing tests how far the two crystals would react in time, or whether this interface could be grown. Other faces, endings or oxygen contents can give very different values."], "caution": "Some of these results are doubtful; see the notes after them.", "substrate": {"formula": "HfB12", "space_group": "Fm-3m", "lattice_lengths_A": [7.364, 7.364, 7.364], "face": "(111)", "cells_in_the_ending": 1, "outer_planes_before_relaxing": "B₆, B₃ at 1.4 Å, Hf at 2.1 Å, B₃ at 2.8 Å", "on_the_relaxed_bare_face": "each element's outermost atom lies at a depth of 0.0 Å for B and 2.4 Å for Hf", "bare_work_function_eV": 5.5}, "film": {"formula": "HfRu", "space_group": "Pm-3m", "lattice_lengths_A": [3.219, 3.219, 3.219], "face": "(111)", "cells_in_the_ending": 1, "outer_planes_before_relaxing": "Ru, Hf at 0.9 Å, Ru at 1.9 Å, Hf at 2.8 Å", "on_the_relaxed_bare_face": "each element's outermost atom lies at a depth of 0.0 Å for Ru and 0.7 Å for Hf", "note": "The lattice lengths are the unstrained crystal's, and the bare levels the strained film's.", "bare_work_function_eV": 4.17}, "fit": "4 cells of HfRu(111) on 3 of HfB₁₂(111), with [1-10] along [1-21], in 70.4 Å² and 173 atoms; the film is strained by −1.0% and −1.0% in the plane and +1.1% along its normal", "values": {"work_of_separation_J_per_m2": 4.95, "shortest_distance_across_A": 2.06, "contact_potential_eV": -1.34}, "standard_errors": {}, "definitions": {"work_of_separation_J_per_m2": "The energy to part the interface into two relaxed slabs, with the film still strained.", "shortest_distance_across_A": "The shortest distance between an atom of the substrate and one of the film.", "contact_potential_eV": "The film's work function less the substrate's, on the bare faces that join."}, "search": ["the learned potential PET-MAD, with D3's dispersion, relaxed 32 placings of 4 pairs of endings, and has a work of separation of 5.48 J/m² for this one, against its own bare slabs", "HfB₁₂ ends, before relaxing and in one cell of its face, in B₆, B₃ at 1.4 Å, Hf at 2.1 Å, B₃ at 2.8 Å", "HfRu ends, before relaxing and in one cell of its face, in Ru, Hf at 0.9 Å, Ru at 1.9 Å, Hf at 2.8 Å"], "other_endings": ["with HfB₁₂ ending in B₃, Hf at 0.7 Å, B₃ at 1.4 Å, B₆ at 2.8 Å, the search's own cells rank 0.81 J/m² behind in the same DFT, and that pair was taken no further", "with HfRu ending in Hf, Ru at 0.9 Å, Hf at 1.9 Å, Ru at 2.8 Å, the search's own cells rank 1.07 J/m² behind in the same DFT, and that pair was taken no further"], "bonding": "shortest distance across 2.06 Å (Ru–B, the film's atom first); contacts within 1.17 times their covalent radii and 0.7 Å of both atoms' shortest: Ru–B 25.6 per nm² at 2.06–2.55 Å, Hf–B 14.2 per nm² at 2.35–2.80 Å", "structure": {"cell_A": [[0.0, 9.019, 0.0], [-7.81, -4.509, 0.0], [0.0, 0.0, 38.4]], "symbols": "B B B Hf B B B B B B B B B B B B Hf B B B B B B B B B B B B Hf B B B B B B B B B B B B Hf B B B B B B B B B B B B Hf B B B B B B B B B B B B Hf B B B B B B B B B B B B Hf B B B B B B B B B B B B Hf B B B B B B B B B B B B Hf B B B B B B B B B Hf Ru Hf Ru Hf Ru Hf Ru Hf Ru Hf Ru Hf Ru Hf Ru Hf Ru Hf Ru Hf Ru Hf Ru Hf Ru Hf Ru Hf Ru Hf Ru Hf Ru Hf Ru Hf Ru Hf Ru Hf Ru Hf Ru Hf Ru Hf Ru Hf Ru Hf Ru Hf Ru Hf Ru", "substrate_atoms": 117, "positions_from_the_learned_potential_A": [[-3.4, 1.97, 6.82], [-2.6, 0.58, 6.82], [-1.8, 1.97, 6.82], [-5.21, 0.01, 7.71], [-4.34, 2.51, 8.07], [-5.21, 4.01, 8.07], [-6.08, 2.51, 8.07], [-1.77, 3.01, 9.54], [-3.44, 3.01, 9.54], [-0.88, 1.48, 9.54], [-1.72, 0.03, 9.54], [-4.33, 1.48, 9.54], [-3.49, 0.02, 9.54], [-6.09, 3.52, 10.99], [-5.21, 1.99, 10.99], [-4.32, 3.52, 10.99], [-2.6, 1.5, 11.66], [-6.93, 4.0, 12.35], [-5.21, 1.02, 12.35], [-3.49, 4.0, 12.35], [-1.77, 0.0, 13.79], [-3.44, 0.0, 13.79], [-3.49, 2.98, 13.79], [-4.32, 1.53, 13.79], [-6.93, 2.98, 13.79], [-6.09, 1.53, 13.79], [-0.88, 0.56, 15.27], [-2.66, 3.47, 15.29], [-4.29, 0.47, 15.26], [-5.19, 2.98, 15.63], [-1.6, 1.32, 16.67], [-2.99, 2.46, 16.71], [-3.3, 0.74, 16.66], [-4.31, 1.72, 17.71], [-6.11, 1.72, 17.78], [-5.96, 4.51, 17.96], [-7.11, 3.18, 18.06], [-4.19, 4.46, 18.25], [-3.2, 3.1, 18.42], [-6.01, -2.54, 6.82], [-5.2, 5.09, 6.82], [-4.41, -2.54, 6.82], [-0.01, 0.01, 7.71], [-6.94, -2.0, 8.07], [-7.81, -0.5, 8.07], [-0.87, 2.51, 8.07], [-4.37, -1.5, 9.54], [-6.05, -1.5, 9.54], [-3.49, 5.99, 9.54], [-4.32, 4.53, 9.54], [-6.93, -3.03, 9.54], [-6.09, 4.53, 9.54], [-0.88, 3.52, 10.99], [-7.81, -2.52, 10.99], [-6.93, -0.99, 10.99], [-5.21, -3.01, 11.66], [-1.72, 4.0, 12.35], [-7.81, -3.49, 12.35], [-6.09, -0.51, 12.35], [-4.37, 4.51, 13.79], [-6.04, 4.51, 13.79], [-6.09, -1.53, 13.79], [-6.93, -2.98, 13.79], [-1.72, 2.98, 13.79], [-0.88, 1.53, 13.79], [-3.59, 4.98, 15.27], [-5.11, -1.1, 15.29], [-6.92, -3.86, 15.29], [-0.01, 3.03, 15.63], [-4.53, 5.24, 16.71], [-4.87, -2.05, 16.76], [-6.2, -3.2, 16.74], [-6.98, -3.15, 18.36], [-0.84, 1.39, 18.29], [-0.8, 4.51, 17.73], [-1.59, 2.94, 17.55], [-6.85, -0.09, 18.23], [-6.12, -1.69, 17.94], [-0.8, 6.48, 6.82], [-7.81, 0.58, 6.82], [-7.01, 1.97, 6.82], [-2.61, 4.52, 7.71], [-1.74, 7.02, 8.07], [-2.6, -0.5, 8.07], [-3.47, -2.0, 8.07], [-6.97, 3.01, 9.54], [-0.84, 7.52, 9.54], [-6.09, 1.48, 9.54], [-6.93, 0.03, 9.54], [-1.72, 5.99, 9.54], [-0.88, 4.53, 9.54], [-3.49, -0.99, 10.99], [-2.6, 6.5, 10.99], [-1.72, -0.99, 10.99], [0.0, 6.01, 11.66], [-4.32, -0.51, 12.35], [-2.6, 5.53, 12.35], [-0.88, 8.51, 12.35], [-6.98, 0.0, 13.79], [-0.84, 4.51, 13.79], [-0.88, 7.49, 13.79], [-1.72, 6.04, 13.79], [-4.32, -1.53, 13.79], [-3.49, 6.04, 13.79], [-6.11, 0.38, 15.29], [-7.69, 3.54, 15.25], [-1.8, 5.08, 15.25], [-2.61, -1.51, 15.65], [-7.14, 0.69, 16.69], [-7.44, 2.45, 16.58], [-0.99, 5.81, 16.57], [-1.85, 6.12, 18.02], [-3.58, 6.09, 17.95], [-3.63, 0.06, 18.22], [-4.48, -1.4, 18.4], [-1.92, 0.01, 17.83], [-0.97, 7.53, 17.53], [-6.35, -1.26, 31.58], [-5.05, 5.5, 30.64], [-7.66, -3.51, 29.86], [-6.35, -1.26, 28.87], [-5.05, 5.51, 27.93], [-7.66, -3.51, 26.97], [-6.36, -1.26, 26.02], [-5.06, 5.51, 25.08], [-7.66, -3.52, 24.11], [-6.37, -1.25, 23.25], [-5.05, 5.5, 22.26], [-7.67, -3.52, 21.35], [-6.43, -1.19, 20.42], [-5.12, 5.76, 19.65], [-6.35, 3.25, 31.58], [-5.05, 1.0, 30.64], [-7.66, 1.0, 29.86], [-6.35, 3.25, 28.87], [-5.05, 1.0, 27.93], [-7.66, 1.0, 26.97], [-6.36, 3.25, 26.02], [-5.06, 1.0, 25.08], [-7.66, 1.0, 24.12], [-6.34, 3.25, 23.21], [-5.04, 1.01, 22.25], [-7.67, 0.99, 21.37], [-6.29, 3.24, 20.19], [-5.09, 0.89, 19.6], [-2.45, 1.0, 31.58], [-1.14, 7.76, 30.64], [-3.75, -1.26, 29.86], [-2.45, 1.0, 28.87], [-1.15, 7.76, 27.93], [-3.75, -1.26, 26.97], [-2.45, 1.0, 26.02], [-1.15, 7.76, 25.08], [-3.75, -1.26, 24.12], [-2.45, 0.99, 23.22], [-1.13, 7.74, 22.24], [-3.76, -1.26, 21.38], [-2.42, 0.92, 20.23], [-1.04, 7.68, 19.57], [-2.45, 5.51, 31.58], [-1.14, 3.25, 30.64], [-3.75, 3.25, 29.86], [-2.45, 5.5, 28.87], [-1.15, 3.25, 27.93], [-3.75, 3.25, 26.97], [-2.45, 5.51, 26.02], [-1.15, 3.25, 25.08], [-3.76, 3.25, 24.12], [-2.46, 5.49, 23.22], [-1.19, 3.24, 22.27], [-3.73, 3.23, 21.29], [-2.45, 5.49, 20.21], [-1.16, 3.23, 19.58]], "relaxed_positions_A": [[-3.4, 1.97, 6.82], [-2.6, 0.58, 6.82], [-1.8, 1.97, 6.82], [-5.21, 0.01, 7.71], [-4.34, 2.51, 8.07], [-5.21, 4.01, 8.07], [-6.08, 2.51, 8.07], [-1.77, 3.01, 9.54], [-3.44, 3.01, 9.54], [-0.88, 1.48, 9.54], [-1.72, 0.03, 9.54], [-4.33, 1.48, 9.54], [-3.49, 0.02, 9.54], [-6.09, 3.52, 10.99], [-5.21, 1.99, 10.99], [-4.32, 3.52, 10.99], [-2.6, 1.5, 11.66], [-6.93, 4.0, 12.35], [-5.21, 1.02, 12.35], [-3.49, 4.0, 12.35], [-1.77, 0.0, 13.79], [-3.44, 0.0, 13.79], [-3.49, 2.98, 13.79], [-4.32, 1.53, 13.79], [-6.93, 2.98, 13.79], [-6.09, 1.53, 13.79], [-0.83, 0.59, 15.26], [-2.71, 3.5, 15.26], [-4.29, 0.41, 15.25], [-5.21, 3.25, 15.8], [-1.6, 1.31, 16.66], [-2.97, 2.48, 16.67], [-3.29, 0.74, 16.66], [-4.3, 1.72, 17.68], [-6.09, 1.69, 17.63], [-6.06, 4.5, 18.12], [-7.07, 3.07, 18.21], [-4.28, 4.5, 18.19], [-3.31, 3.13, 18.32], [-6.01, -2.54, 6.82], [-5.2, 5.09, 6.82], [-4.41, -2.54, 6.82], [-0.01, 0.01, 7.71], [-6.94, -2.0, 8.07], [-7.81, -0.5, 8.07], [-0.87, 2.51, 8.07], [-4.37, -1.5, 9.54], [-6.05, -1.5, 9.54], [-3.49, 5.99, 9.54], [-4.32, 4.53, 9.54], [-6.93, -3.03, 9.54], [-6.09, 4.53, 9.54], [-0.88, 3.52, 10.99], [-7.81, -2.52, 10.99], [-6.93, -0.99, 10.99], [-5.21, -3.01, 11.66], [-1.72, 4.0, 12.35], [-7.81, -3.49, 12.35], [-6.09, -0.51, 12.35], [-4.37, 4.51, 13.79], [-6.04, 4.51, 13.79], [-6.09, -1.53, 13.79], [-6.93, -2.98, 13.79], [-1.72, 2.98, 13.79], [-0.88, 1.53, 13.79], [-3.54, 5.05, 15.24], [-5.21, -1.09, 15.24], [-6.88, -3.97, 15.25], [0.24, 2.88, 15.84], [-4.33, 5.48, 16.63], [-5.21, -2.01, 16.62], [-6.08, -3.54, 16.64], [-6.96, -3.06, 18.18], [-0.82, 1.46, 18.25], [-0.71, 4.48, 17.66], [-1.6, 2.95, 17.59], [-6.82, 0.02, 18.21], [-6.07, -1.56, 18.07], [-0.8, 6.48, 6.82], [-7.81, 0.58, 6.82], [-7.01, 1.97, 6.82], [-2.61, 4.52, 7.71], [-1.74, 7.02, 8.07], [-2.6, -0.5, 8.07], [-3.47, -2.0, 8.07], [-6.97, 3.01, 9.54], [-0.84, 7.52, 9.54], [-6.09, 1.48, 9.54], [-6.93, 0.03, 9.54], [-1.72, 5.99, 9.54], [-0.88, 4.53, 9.54], [-3.49, -0.99, 10.99], [-2.6, 6.5, 10.99], [-1.72, -0.99, 10.99], [0.0, 6.01, 11.66], [-4.32, -0.51, 12.35], [-2.6, 5.53, 12.35], [-0.88, 8.51, 12.35], [-6.98, 0.0, 13.79], [-0.84, 4.51, 13.79], [-0.88, 7.49, 13.79], [-1.72, 6.04, 13.79], [-4.32, -1.53, 13.79], [-3.49, 6.04, 13.79], [-6.12, 0.41, 15.25], [-7.72, 3.51, 15.25], [-1.79, 5.1, 15.25], [-2.85, -1.64, 15.87], [-7.14, 0.72, 16.64], [-7.45, 2.48, 16.63], [-1.01, 5.84, 16.62], [-1.76, 5.97, 18.19], [-3.49, 6.02, 18.09], [-3.68, 0.06, 18.24], [-4.37, -1.47, 18.17], [-1.93, 0.03, 17.82], [-0.99, 7.47, 17.63], [-6.48, -0.95, 31.63], [-5.18, 5.81, 30.69], [-7.78, -3.2, 29.91], [-6.48, -0.95, 28.92], [-5.18, 5.82, 27.98], [-7.78, -3.2, 27.02], [-6.48, -0.95, 26.08], [-5.18, 5.82, 25.14], [-7.79, -3.2, 24.18], [-6.49, -0.95, 23.29], [-5.19, 5.83, 22.3], [-7.8, -3.21, 21.44], [-6.52, -0.9, 20.41], [-5.2, 5.94, 19.62], [-6.48, 3.56, 31.63], [-5.18, 1.31, 30.69], [-7.78, 1.31, 29.91], [-6.48, 3.56, 28.92], [-5.18, 1.31, 27.98], [-7.78, 1.31, 27.02], [-6.48, 3.56, 26.08], [-5.18, 1.31, 25.14], [-7.79, 1.3, 24.18], [-6.48, 3.56, 23.29], [-5.17, 1.31, 22.31], [-7.79, 1.28, 21.49], [-6.46, 3.58, 20.42], [-5.31, 1.32, 19.61], [-2.58, 1.31, 31.63], [-1.27, 8.07, 30.69], [-3.88, -0.95, 29.91], [-2.58, 1.31, 28.92], [-1.28, 8.07, 27.98], [-3.88, -0.95, 27.02], [-2.58, 1.31, 26.08], [-1.28, 8.07, 25.14], [-3.88, -0.95, 24.17], [-2.58, 1.3, 23.27], [-1.28, 8.07, 22.32], [-3.89, -0.94, 21.44], [-2.58, 1.23, 20.25], [-1.14, 7.86, 19.64], [-2.58, 5.82, 31.63], [-1.27, 3.56, 30.69], [-3.88, 3.56, 29.91], [-2.58, 5.82, 28.92], [-1.28, 3.56, 27.98], [-3.88, 3.56, 27.02], [-2.58, 5.82, 26.08], [-1.28, 3.56, 25.14], [-3.88, 3.56, 24.18], [-2.59, 5.81, 23.29], [-1.3, 3.53, 22.32], [-3.87, 3.54, 21.44], [-2.58, 5.78, 20.41], [-1.28, 3.56, 19.61]], "largest_force_eV_per_A": 0.062}, "notes_on_the_results": {"warnings": ["The method joins the film to the table's slab again only where under 0.5 J/m² of work is left, so this joined cell is the search's own, and may not be the lowest. A lower one would have a higher work, and could have another line-up and dipole.", "The comparison with measurements had each search's own bare slabs and joined cell, so it doesn't test a work that is found this way."]}, "run_times": ["structure search with the learned potential PET-MAD and D3 (173 atoms): 294 s on 16 vCPUs (Intel Xeon).", "r²SCAN+rVV10 relaxation of a slab in our DFT code, 7 runs (56 to 173 atoms): 43 to 1,027 s each on 16 vCPUs (AMD EPYC, Intel Xeon).", "r²SCAN+rVV10 single point of a slab in our DFT code, 7 runs (56 to 173 atoms): 37 to 384 s each on 16 vCPUs (AMD EPYC, Intel Xeon).", "r²SCAN+rVV10 single point of the table's slab in our DFT code (117 atoms): 78 s on 16 vCPUs (AMD EPYC)."]}